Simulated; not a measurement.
{"formula": "Ba4Al3Si", "space_group": "Pmm2", "property": "relaxed structure and formation energy", "method": {"name": "r²SCAN", "program": "dft", "known_error": "On alloys and other crystals with few anions or none in our tests, it missed measured formation enthalpies by 0.05 eV per atom and volumes by 1.5% on average. Its competing phases and elements may have used any of our builds. Put on one zero, their energies agreed within 0.13 meV per atom in nine of ten, but about one magnetic run in fifty ended in another state."}, "notes": ["A learned potential took the relaxation's first steps, and DFT finished it. No distortion of lower symmetry was looked for, except any that an order of spins or orbitals brings, so the crystal may be unstable against one.", "The hull is built from a list of measured and predicted phases of these elements, in the same method. Most of those were relaxed by a learned potential and then loosely by DFT, which in a few left the potential's cell as it was.", "The states at the Fermi level are averaged over about 0.1 eV.", "A label such as Ba1 counts that element's sites, in the structure's order.", "The formation energy is relative to bcc Ba, fcc Al and diamond Si.", "Our list of phases has no other structure of this formula, so none was compared."], "caution": "Some of these results are doubtful; see the notes after them.", "structure": {"cell": {"a": 4.501, "b": 5.03, "c": 12.959}, "sites": [["Ba", "1a", 0, 0, 0], ["Ba", "1b", 0, 0.5, 0.4927], ["Ba", "1c", 0.5, 0, 0.2679], ["Ba", "1d", 0.5, 0.5, 0.791], ["Al", "1a", 0, 0, 0.6974], ["Al", "1b", 0, 0.5, 0.1871], ["Al", "1c", 0.5, 0, 0.5855], ["Si", "1d", 0.5, 0.5, 0.0762]], "relaxed_in": "r²SCAN", "before_relaxation": {"source": "a calculated one from the Alexandria database", "space_group": "Pmm2", "cell": {"a": 4.481, "b": 5.071, "c": 12.87}, "sites": [["Ba", "1a", 0, 0, 0], ["Ba", "1b", 0, 0.5, 0.4961], ["Ba", "1c", 0.5, 0, 0.2757], ["Ba", "1d", 0.5, 0.5, 0.7926], ["Al", "1a", 0, 0, 0.6972], ["Al", "1b", 0, 0.5, 0.1883], ["Al", "1c", 0.5, 0, 0.5907], ["Si", "1d", 0.5, 0.5, 0.0791]]}}, "values": {"formation_energy_eV_per_atom": -0.288, "energy_above_hull_meV_per_atom": 68, "cohesive_energy_eV_per_atom": 3.24, "band_gap_eV": 0.0, "states_at_fermi_level_per_eV_per_atom": 0.33, "unenhanced_sommerfeld_coefficient_mJ_per_K2_per_mol_of_atoms": 0.78, "density_g_per_cm3": 3.73, "volume_Å3_per_atom": 36.68, "magnetic_order": "antiferromagnetic", "kind_of_order_is_decided_in_this_method": true, "net_moment_μB_per_formula_unit": 0.0, "dimensions_of_bonding": 3, "is_polar": true, "nearest_neighbours_Å": {"Al–Si": 2.67, "Al–Al": 2.68, "Ba–Al": 3.49}, "neighbours": {"Ba1": "3 Al (2 at 3.49 and 1 at 3.92 Å), 4 Si at 3.52 Å and 6 Ba (2 at 4.14 and 4 at 4.33 Å)", "Ba2": "7 Al (4 at 3.58, 2 at 3.66 and 1 at 3.96 Å) and 8 Ba (4 at 4.46, 2 at 4.47 and 2 at 4.50 Å)", "Ba3": "5 Al (4 at 3.53 and 1 at 4.12 Å), 2 Si at 3.54 Å and 8 Ba (2 at 4.14, 4 at 4.46 and 2 at 4.50 Å)", "Ba4": "6 Al (4 at 3.59 and 2 at 3.66 Å), 1 Si at 3.70 Å and 8 Ba (4 at 4.33, 2 at 4.47 and 2 at 4.50 Å)", "Al1": "2 Al at 2.68 Å (114° apart) and 7 Ba (4 at 3.59, 2 at 3.66 and 1 at 3.92 Å)", "Al2": "2 Si at 2.67 Å (115° apart) and 7 Ba (2 at 3.49, 4 at 3.53 and 1 at 3.96 Å)", "Al3": "2 Al at 2.68 Å (114° apart) and 7 Ba (4 at 3.58, 2 at 3.66 and 1 at 4.12 Å)", "Si": "2 Al at 2.67 Å (115° apart) and 7 Ba (4 at 3.52, 2 at 3.54 and 1 at 3.70 Å)"}, "lowest_mixture_of_other_formulas": [{"formula": "Ba7Al10", "space_group": "R-3m", "share_of_atoms": 0.62, "formation_energy_eV_per_atom": -0.299, "structure_is_from": "the Materials Project"}, {"formula": "Ba2Si", "space_group": "Pnma", "share_of_atoms": 0.344, "formation_energy_eV_per_atom": -0.448, "structure_is_from": "the Materials Project"}, {"formula": "Ba3Al2Si2", "space_group": "Immm", "share_of_atoms": 0.036, "formation_energy_eV_per_atom": -0.46, "structure_is_from": "the Materials Project"}], "energy_above_that_mixture_meV_per_atom": 68}, "notes_on_the_results": {"notes": ["Only some starts reach its moments, and DFT often gives such a metal moments that the real one lacks, so this one's may not be real."]}, "run_times": {"relaxation_and_ground_state": ["The learned potential PET-MAD, first guess at the structure, which DFT may not use (8 atoms): 10 s on 4 vCPUs (AMD EPYC).", "r²SCAN single point, 8 runs (8 atoms): from 21 s (120 k-points, light settings) to 61 s (40 k-points, spin-polarised) on 4 vCPUs (Intel Xeon), summing to 5.9 min.", "r²SCAN single point, 4 runs (16 atoms, 60 k-points, spin-polarised, light settings): 10 to 14 s each on 16 vCPUs (AMD EPYC), summing to 49 s.", "r²SCAN relaxation, 7 runs: from 10 s (8 atoms, 120 k-points, 7 steps) to 32 s (16 atoms, 72 k-points, spin-polarised, 6 steps) on 16 vCPUs (AMD EPYC), summing to 2.8 min.", "r²SCAN single point with band energies (16 atoms, 162 k-points, bands at 138 k-points, spin-polarised): 62 s on 16 vCPUs (AMD EPYC).", "Together these used 99 vCPU-minutes."]}}